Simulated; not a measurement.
{"formula": "Ba3Si4P6", "space_group": "P2_1/m", "property": "surface energy and band edges", "of": {"face": "(0 1 1)", "termination": "2 Ba, with Si at 0.38 Å beneath it as cut"}, "method": {"name": "r²SCAN on a slab, with HSE06 for the band edges that are marked so", "program": "dft", "known_error": "In our tests on ten faces, ionisation energies were on average 0.4 eV off in HSE06 and 0.8 in r²SCAN, and up to 1.1 and 1.7 too low (MgO), and seven faces' affinities 0.3 and 0.4 eV off on average, and up to 0.9 and 1.2; the surface energy is untested."}, "notes": ["The band edges given are the crystal's own.", "Broken Si–Si bonds may be left dangling, and a face that rebonds can have a far lower energy and other band edges.", "The surface stress is rough: in our test on one face of a metal, it went from 0.8 to 1.9 N/m with the mesh and the thickness.", "The cut breaks 15.6 Ba–P (3.29 to 3.73 Å) and 1.0 Si–Si (2.37 Å) bonds per nm², for the two new faces together.", "The slab is bare and stoichiometric. A learned potential (PET-OMat) chose its cut and starting positions, from which r²SCAN relaxed it, with its middle held. A reconstruction may have been missed."], "caution": "Some of these results are doubtful; see the notes after them.", "structure": {"cell": {"a": 7.548, "b": 7.334, "c": 11.597, "beta": 99.36}, "sites": [["Ba", "2e", 0.0016, 0.25, 0.0062], ["Ba", "2e", 0.4124, 0.25, 0.6481], ["Ba", "2e", 0.9083, 0.25, 0.6371], ["Si", "2e", 0.3228, 0.25, 0.2974], ["Si", "2e", 0.8261, 0.25, 0.2974], ["Si", "4f", 0.4773, 0.5785, 0.9097], ["P", "2e", 0.1036, 0.25, 0.413], ["P", "2e", 0.6031, 0.25, 0.4133], ["P", "4f", 0.2024, 0.5022, 0.8178], ["P", "4f", 0.2936, 0.0023, 0.1822]], "relaxed_in": "r²SCAN", "starting_structure": "a measured one from the Crystallography Open Database", "slab": {"atoms": 78, "thickness_A": 18.5, "surface_cell": {"a": 7.55, "b": 13.72, "gamma": 97.9}}}, "values": {"surface_energy_J_per_m2": 0.61, "ionisation_energy_eV": 3.55, "electron_affinity_eV": 2.86, "ionisation_energy_hse06_eV": 3.76, "electron_affinity_hse06_eV": 2.68, "work_function_eV": 3.42, "gap_at_face_eV": 0.0, "tensile_surface_stress_averaged_over_directions_N_per_m": 0.1, "outer_atoms_move_out_from_slab_middle_A": {"Ba": -0.65}}, "ground_state": {"method": "r²SCAN", "program": "dft", "energy_above_hull_meV_per_atom": 0, "magnetic_order": "none"}, "notes_on_the_results": {"notes": ["The face has states of its own at the Fermi level. Moments or a larger reconstruction could open a gap and lower the energy.", "HSE06 was run on a mesh that is coarse for a slab with no gap, so its band edges are less sure.", "The remaining notes are on the crystal's structure and ground state.", "At its size, the gap in r²SCAN is typically 20 to 40% too narrow, by our tests, and can be under half the real one."]}, "run_times": {"this_property": ["The learned potential PET-OMat, first guess at the structure, which DFT may not use (26 atoms): 7 s on 4 vCPUs (Intel Xeon).", "The learned potential PET-OMat, screening and relaxations of candidate slabs, 4 runs: from 50 s (at most 128 atoms, 1 face) to 5.1 min (at most 128 atoms, 13 faces) on 16 vCPUs, summing to 12 min.", "r²SCAN relaxation in a fixed cell, 7 runs (cell with vacuum): from 13 s (26 atoms, 9 k-points, 4 steps) to 76 s (78 atoms, 15 k-points, 6 steps) on 16 vCPUs (AMD EPYC), summing to 4.7 min.", "r²SCAN single point, 11 runs: from 10 s (26 atoms, 48 k-points) to 1.8 min (78 atoms, 32 k-points, cell with vacuum) on 16 vCPUs (AMD EPYC), summing to 6.5 min.", "r²SCAN single point (26 atoms, 9 k-points, cell with vacuum): 24 s on 4 vCPUs (AMD EPYC).", "HSE06 single point with band energies (26 atoms, 24 k-points, bands at 1 k-point): 32 s on 32 vCPUs (AMD EPYC).", "r²SCAN single point with band energies (26 atoms, 24 k-points, bands at 1 k-point): 21 s on 4 vCPUs (AMD EPYC).", "r²SCAN single point with band energies, 3 runs: from 9 s (26 atoms, 32 k-points, bands at 1 k-point) to 97 s (78 atoms, 12 k-points, bands at 14 k-points, cell with vacuum) on 16 vCPUs (AMD EPYC), summing to 2.6 min.", "HSE06 single point, 3 runs (cell with vacuum): from 3.5 min (26 atoms, 9 k-points) to 86 min (52 atoms, 6 k-points) on 16 vCPUs (AMD EPYC), summing to 2.0 h.", "Together these used 39 vCPU-hours.", "These runs were for 3 cuts of its faces together."]}}